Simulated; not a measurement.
{"formula": "BaNiIrO6", "space_group": "P312", "property": "magnetic ordering temperature, exchange couplings and magnons", "method": {"name": "r²SCAN+U (U = 2.4 eV on Ni) fit to collinear orders' energies, with a classical Monte Carlo", "program": "The DFT code and UppASD 6.0.2", "known_error": "On oxides and fluorides with a U it was mostly too low, and came within a quarter of the measured ordering temperature for 7 of 9 in our first test but only 1 of 11 in a second, where it gave 0.1 to 2 times the measured one, and it was far too high for a ferromagnetic iodide."}, "notes": ["These values belong to the calculated collinear order, which may well not be the real one, and another order would have others.", "The couplings are from the energies of collinear orders, with the relaxed crystal held. 16 runs were made, in cells of up to 36 atoms. The k-meshes have 36 to 108 points. The order's distortion, which is averaged out of the structure, is left out of these runs too. It lowers the calculated order, so the model can understate that order's stability and its ordering temperature.", "The model leaves out anisotropy, which can hold a collinear order against a small gain.", "The Curie–Weiss temperature is much rougher than an ordering temperature, and can have the wrong sign where couplings compete.", "A coupling's neighbours are the number of such pairs that an atom of its first site has, on average.", "With the same couplings, quantum spins S would have mean-field and Curie–Weiss temperatures (S + 1)/S times as large as these classical ones.", "With a U the couplings and magnons may still be too strong. Classical spins order too low, which can hide that in the temperature.", "The values leave out spin–orbit coupling.", "The remaining notes are on the crystal's structure and ground state.", "The magnetic orders were compared without spin–orbit coupling, which is strong on Ir, and can change which is lowest.", "r²SCAN+U can choose the wrong magnetic order, or give one to a crystal that really has none."], "caution": "Some of these results are doubtful; see the notes after them.", "values": {"neel_temperature_K": null, "mean_field_temperature_K": null, "curie_weiss_temperature_K": -54, "model_keeps_the_order": false, "magnon_bandwidth_meV": null, "mean_spins_with_what_they_induce_μB": {"Ir": 3.0}, "chief_couplings": [{"pair": "Ir–Ir", "distance_Å": 5.03, "neighbours": 6, "spins": "67% opposed", "J_meV": -1.12}, {"pair": "Ir–Ir", "distance_Å": 5.81, "neighbours": 2, "spins": "half opposed", "J_meV": -0.4}, {"pair": "Ir–Ir", "distance_Å": 7.69, "neighbours": 6, "spins": "83% opposed", "J_meV": -0.81}, {"pair": "Ir–Ir", "distance_Å": 7.69, "neighbours": 6, "spins": "17% opposed", "J_meV": -0.22}, {"pair": "Ir–Ir", "distance_Å": 8.72, "neighbours": 6, "spins": "33% opposed", "J_meV": -0.03}]}, "structure": {"cell": {"a": 5.035, "c": 5.815}, "sites": [["Ba", "1a", 0, 0, 0], ["Ni", "1d", "1/3", "2/3", 0.5], ["Ir", "1f", "2/3", "1/3", 0.5], ["O", "6l", 0.3713, -0.0082, 0.6799]], "relaxed_in": "r²SCAN+U (U = 2.4 eV on Ni)", "starting_structure": "a calculated one from the Alexandria database"}, "ground_state": {"method": "r²SCAN+U", "program": "dft", "energy_above_hull_meV_per_atom": 64, "magnetic_order": "antiferromagnetic"}, "notes_on_the_results": {"notes": ["They are fitted to E = −Σ J e·e over pairs of unit vectors, so a positive J favours parallel spins. There are 5 couplings, out to 8.7 Å, which take in those of longer bonds. The fit misses the energies by 0.05 meV per spin, where those energies span 9.2 meV per spin.", "All of one atom's couplings add up to: Ir +4.55 meV. In such a sum each counts as positive where it favours this order. In the model, parallel spins lie 9.2 meV per spin above this order, with the structure held.", "Cooled in UppASD, the model ends in a spiral or canted state, 1.2 meV per spin below this order. That gain is 34.9% of the cooled state's energy. In that state the Ir–Ir pairs at 5.03 Å that are parallel in this order have a mean cosine of −0.50, and the Ir–Ir pairs at 5.03 Å that are opposed in this order have a mean cosine of −0.50.", "In a classical Monte Carlo (UppASD) the cooled state orders at 19 K, against 27 K in mean field. Since that state isn't the collinear order that was calculated, neither of its temperatures is given as a value.", "The remaining notes are on the crystal's structure and ground state.", "In its magnetic order, a distortion shifts atoms by up to 0.01 Å, which is averaged out in the structure that is given.", "The crystal has moments on Ir, which has no U, and in our tests on such compounds the gap in r²SCAN+U was typically a third of HSE06's."]}, "run_times": {"this_property": ["r²SCAN+U single point, 14 runs (spin-polarised): from 17 s (18 atoms, 80 k-points) to 71 s (36 atoms, 36 k-points) on 16 vCPUs (AMD EPYC), summing to 8.9 min.", "r²SCAN+U single point, 2 runs (18 atoms, 108 k-points, spin-polarised): 37 to 46 s each on 4 vCPUs (AMD EPYC).", "UppASD, classical Heisenberg Monte Carlo temperature scan with the model's ground state (4 spins and 52 couplings per cell, supercells of some thousands of spins): 28 s on 16 vCPUs (AMD EPYC).", "Together these used 2.6 vCPU-hours."]}}